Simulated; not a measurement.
{"formula": "MnIr2Al8", "space_group": "Immm", "property": "magnetic ordering temperature, exchange couplings and magnons", "method": {"name": "r²SCAN linear response, with a classical Monte Carlo", "program": "The DFT code and UppASD 6.0.2"}, "notes": ["The spins are turned slightly, with all the electrons free to relax, and the energy is mapped on E = −Σ J e·e over pairs of unit vectors, so a positive J favours parallel spins.", "The Curie–Weiss temperature is much rougher than an ordering temperature, and can have the wrong sign where couplings compete.", "A coupling's neighbours are the number of such pairs that an atom of its first site has, on average.", "The values leave out spin–orbit coupling.", "The remaining notes are on the crystal's structure and ground state.", "r²SCAN can give a metal moments that are too large, or that the real one lacks, and can choose the wrong order."], "caution": "Some of these results are doubtful; see the notes after them.", "structure": {"cell": {"a": 3.983, "b": 7.363, "c": 11.132}, "sites": [["Mn", "2a", 0, 0, 0], ["Ir", "4i", 0, 0, 0.3026], ["Al", "4h", 0, 0.1881, 0.5], ["Al", "4j", 0.5, 0, 0.148], ["Al", "8l", 0, 0.2768, 0.1585]], "relaxed_in": "r²SCAN", "starting_structure": "a calculated one from the Alexandria database"}, "values": {"neel_temperature_K": 170, "mean_field_temperature_K": 249, "curie_weiss_temperature_K": 148, "model_keeps_the_order": true, "magnon_bandwidth_meV": 93, "fastest_magnon_speed_km_per_s": 32, "mean_spins_with_what_they_induce_μB": {"Mn": 2.02}, "chief_couplings": [{"pair": "Mn–Mn", "distance_Å": 3.98, "neighbours": 2, "spins": "parallel", "J_meV": 11.0}, {"pair": "Mn–Mn", "distance_Å": 6.96, "neighbours": 8, "spins": "half opposed", "J_meV": 4.6}, {"pair": "Mn–Mn", "distance_Å": 7.97, "neighbours": 2, "spins": "parallel", "J_meV": 5.0}, {"pair": "Mn–Mn", "distance_Å": 8.37, "neighbours": 4, "spins": "opposed", "J_meV": -2.5}, {"pair": "Mn–Mn", "distance_Å": 8.96, "neighbours": 4, "spins": "parallel", "J_meV": -2.9}, {"pair": "Mn–Mn", "distance_Å": 8.96, "neighbours": 4, "spins": "opposed", "J_meV": -1.9}, {"pair": "Mn–Mn", "distance_Å": 10.85, "neighbours": 4, "spins": "opposed", "J_meV": -3.4}, {"pair": "Mn–Mn", "distance_Å": 11.95, "neighbours": 2, "spins": "parallel", "J_meV": 4.4}]}, "ground_state": {"method": "r²SCAN", "program": "dft", "energy_above_hull_meV_per_atom": 29, "magnetic_order": "antiferromagnetic"}, "notes_on_the_results": {"notes": ["In this calculation it is a metal.", "All of one atom's couplings add up to: Mn +62.5 meV. In such a sum each counts as positive where it favours this order. The model fades them out between 12 and 24 Å, and each sum is of the faded ones, though the chief couplings are given whole. Pairs that the crystal's symmetry relates have different couplings in this order, which no Heisenberg model on a rigid lattice would give. The couplings are therefore averaged, and then add up to: Mn +64.4 meV. In the model, parallel spins lie 13 meV per spin above this order, with the structure held.", "In the model this order is stable against every small turn, so no spiral, canting or other order lies lower. That is for the averaged couplings. With those that were calculated, a small turn lowers this order's energy. But the DFT code, with all the couplings that its k-mesh gives and none faded out, warned that the order is unstable. So it is doubtful that the order holds, though the model keeps it.", "Couplings that oppose this order cancel 39% of those that favour it. The Monte Carlo's figure is sensitive to errors in that share.", "The magnons are from linear spin-wave theory without anisotropy. The long waves' speed in the slowest direction couldn't be settled. The higher magnons would be broadened by the electrons' spin flips.", "The response is on a k-mesh of 320 points, with a smearing of 0.1 eV.", "A metal's distant couplings converge slowly. In our test on 142 metals of up to 16 atoms, by the force theorem, a k-mesh 1.5 times as fine, with the couplings faded out by 36 Å, changed the mean-field temperature by a median 1%. It changed those stiffnesses and magnon speeds that we would give as values by a median 3%, and one in ten by over 14%, and it reversed the order's stability against small turns in 9 of the metals."]}, "run_times": {"this_property": ["r²SCAN single point (22 atoms, 54 k-points, spin-polarised, light settings): 7 s on 16 vCPUs (AMD EPYC).", "r²SCAN single point with exchange couplings (22 atoms, 320 k-points, spin-polarised): 11 min on 16 vCPUs (Intel Xeon).", "UppASD, classical Heisenberg Monte Carlo temperature scan with the model's ground state and spin waves (2 spins and 354 couplings per cell, supercells of some thousands of spins): 2.6 min on 2 vCPUs (Intel Xeon).", "Together these used 3.0 vCPU-hours."]}}